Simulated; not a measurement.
{"formula": "Y3Sc2Al3O12", "space_group": "Ia-3d", "property": "relaxed structure and formation energy", "method": {"name": "r²SCAN", "program": "dft", "known_error": "On oxides and halides in our tests, it missed measured formation enthalpies by 0.07 eV per atom and volumes by 1% on average. Its competing phases and elements may have used any of our builds. Put on one zero, their energies agreed within 0.13 meV per atom in nine of ten, but about one magnetic run in fifty ended in another state."}, "notes": ["A learned potential took the relaxation's first steps, and DFT finished it. No distortion of lower symmetry was looked for, except any that an order of spins or orbitals brings, so the crystal may be unstable against one.", "The hull is built from a list of measured and predicted phases of these elements, in the same method. Most of those were relaxed by a learned potential and then loosely by DFT, which in a few left the potential's cell as it was.", "In our tests the cohesive energies of 22 transition metals missed by 0.4 eV per atom on average, and a compound carries its elements' errors in proportion.", "The formation energy is relative to hcp Y (ferromagnetic in r²SCAN, unlike the real metal; the moments lower that metal by about 40 meV per Y atom), hcp Sc (ferromagnetic in r²SCAN, unlike the real metal; the moments lower that metal by about 40 meV per Sc atom), fcc Al and O₂ molecules.", "Our list of phases has no other structure of this formula, so none was compared.", "The gap in r²SCAN is typically 20 to 30% too narrow, by our tests."], "structure": {"cell": {"a": 12.333}, "sites": [["Y", "24c", 0.125, 0, 0.25], ["Sc", "16a", 0, 0, 0], ["Al", "24d", 0.375, 0, 0.25], ["O", "96h", 0.0315, 0.0568, 0.6568]], "relaxed_in": "r²SCAN", "before_relaxation": {"source": "a calculated one from the Materials Project", "space_group": "Ia-3d", "cell": {"a": 12.447}, "sites": [["Y", "24c", 0.125, 0, 0.25], ["Sc", "16a", 0, 0, 0], ["Al", "24d", 0.375, 0, 0.25], ["O", "96h", 0.0313, 0.0565, 0.6568]]}}, "values": {"formation_energy_eV_per_atom": -3.707, "energy_above_hull_meV_per_atom": 0, "cohesive_energy_eV_per_atom": 6.97, "band_gap_eV": 4.96, "gap_is_direct": true, "least_direct_gap_eV": 4.96, "density_g_per_cm3": 4.46, "volume_Å3_per_atom": 11.72, "magnetic_order": "none", "dimensions_of_bonding": 3, "is_polar": false, "nearest_neighbours_Å": {"Al–O": 1.77, "Sc–O": 2.09, "Y–O": 2.35}, "neighbours": {"Y": "8 O (4 at 2.35 and 4 at 2.45 Å)", "Sc": "6 O at 2.09 Å [ScO₆ octahedron, angles 86 to 94°]", "Al": "4 O at 1.77 Å [AlO₄ tetrahedron, angles 99 to 115°]", "O": "1 Al at 1.77 Å, 1 Sc at 2.09 Å (Al–O–Sc 126°) and 2 Y at 2.35 and 2.45 Å"}, "shortest_distances_of_other_pairs_Å": {"Y–Al": 3.08, "Y–Sc": 3.45, "Sc–Al": 3.45, "Y–Y": 3.78, "Al–Al": 3.78}, "lowest_mixture_of_other_formulas": [{"formula": "YAlO3", "space_group": "Pnma", "share_of_atoms": 0.75, "formation_energy_eV_per_atom": -3.638, "structure_is_from": "the Materials Project"}, {"formula": "Sc2O3", "space_group": "Ia-3", "share_of_atoms": 0.25, "formation_energy_eV_per_atom": -3.857, "structure_is_from": "the Materials Project"}], "energy_above_that_mixture_meV_per_atom": -14}, "measured": ["Measured: band gap 6.0 eV (garnet, 298 K).", "Measured: volume 11.55 Å³/atom (diffraction)."], "notes_on_the_results": {"notes": ["Through its 8 O, Y shares edges with 4 Y, 4 Sc and 2 Al, and corners with 4 Al. Through its 6 O, Sc shares edges with 6 Y, and corners with 6 Al. Through its 4 O, Al shares edges with 2 Y, and corners with 4 Y and 4 Sc.", "The relaxed crystal is itself among the listed phases, one from the Materials Project, and the Materials Project or the COD lists a sample in its space group.", "No moments survive from a start with parallel spins.", "The band gap is direct, at Γ."]}, "run_times": {"relaxation_and_ground_state": ["The learned potential PET-MAD, first guess at the structure, which DFT may not use (80 atoms): 20 s on 4 vCPUs (AMD EPYC).", "r²SCAN single point, 2 runs (80 atoms): 16 s (4×4×4 k-mesh) and 21 s (3×3×3 k-mesh, spin-polarised) on 16 vCPUs (AMD EPYC).", "r²SCAN relaxation (80 atoms, 3×3×3 k-mesh, 5 steps): 21 s on 16 vCPUs (AMD EPYC).", "r²SCAN single point with band energies, 2 runs (80 atoms, 3×3×3 k-mesh): 14 s (bands at 2 k-points) and 24 s (bands at 8 k-points) on 16 vCPUs (AMD EPYC).", "Together these used 27 vCPU-minutes."]}}